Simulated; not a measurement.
{"formula": "NbAu", "space_group": "P4/mmm", "property": "plasma frequency and Fermi velocity", "method": {"name": "r²SCAN", "program": "The DFT code and BoltzTraP2 26.3.1", "known_error": "In our tests on 28 metals, its plasma frequencies missed the measured ones by 13% in the median and were mostly too high, most of all in the magnets Fe and FeSn, at 1.7 and 2.6 times the measured."}, "notes": ["BoltzTraP2 interpolated the bands from 486 irreducible k-points. The sums over the Fermi surface are at 300 K, without spin–orbit coupling. The plasma frequency is Drude's, unscreened. All electrons are taken to have one mean free path λ, which isn't calculated. Correlations that make electrons heavier are left out."], "values": {"plasma_frequency_eV": 6.8, "rms_fermi_velocity_1e5_m_per_s": 6.42, "resistivity_times_mean_free_path_1e-16_ohm_m2": 7.35, "lowest_plasma_frequency_eV": 5.5, "highest_plasma_frequency_eV": 7.37, "resistivity_times_mean_free_path_along_best_axis_1e-16_ohm_m2": 6.04, "resistivity_times_mean_free_path_along_worst_axis_1e-16_ohm_m2": 13.0}, "structure": {"cell": {"a": 2.882, "c": 4.187}, "sites": [["Nb", "1a", 0, 0, 0], ["Au", "1d", 0.5, 0.5, 0.5]], "relaxed_in": "r²SCAN", "starting_structure": "a calculated one from the Alexandria database"}, "ground_state": {"method": "r²SCAN", "program": "dft", "energy_above_hull_meV_per_atom": 50, "magnetic_order": "none"}, "notes_on_the_results": {"notes": ["The plasma frequency is 7.37 eV in the ab plane and 5.50 along c, with a root mean square of 6.80. On their own k-mesh, these sums have 0.75 states per eV and atom at the Fermi level.", "The resistivity times λ is 6.04 × 10⁻¹⁶ Ω m² in the ab plane and 13.0 along c, with a harmonic mean of 7.35.", "The remaining notes are on the crystal's structure and ground state.", "Another structure of this formula, one from Alexandria in space group Cmme, lies 8 meV per atom below the crystal."]}, "run_times": {"this_property": ["r²SCAN single point with band energies, 3 runs (2 atoms, 1,176 k-points): from 7 s (bands at 196 k-points) to 10 s (bands at 320 k-points) on 4 vCPUs (Intel Xeon), summing to 27 s.", "BoltzTraP2, band interpolation and Boltzmann transport, 2 runs (2 atoms, 3 bands): 8 s (486 irreducible k-points) and 9 s (196 irreducible k-points) on 4 vCPUs (AMD EPYC).", "Together these used 2.9 vCPU-minutes."]}}